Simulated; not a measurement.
{"formula": "Ba2GeBi2", "space_group": "P2_1/c", "property": "refractive index and optical absorption", "method": {"name": "r²SCAN+rVV10 by independent particles, moved to HSE06's gap, without excitons, local fields, phonons or spin–orbit coupling", "program": "dft", "known_error": "In our tests on 54 crystals with direct gaps over 1.2 eV, it missed the refractive index measured below the gap by 3% on average, while Abbe numbers were about a quarter too high, and absorption near the edge was often only half the measured."}, "notes": ["If p, d or f levels of Bi form a band edge, spin–orbit coupling mixes them, which can brighten a weak or forbidden transition, though not one that parity forbids, and can shrink the spread between polarisations.", "The remaining notes are on the crystal's structure and ground state.", "The ground state's two gaps alone don't show whether spin–orbit coupling has inverted the bands.", "Without spin–orbit coupling, the gap in r²SCAN+rVV10 of a compound of Pb, Bi or Po can be far wider than the real one, as it is in PbTe and Bi₂Te₃.", "With spin–orbit coupling a gap in r²SCAN+rVV10 is usually too narrow, unless the bands are inverted, so it needn't be nearer the real one than the gap without."], "caution": "Some of these results are doubtful; see the notes after them.", "structure": {"cell": {"a": 9.378, "b": 10.249, "c": 8.184, "beta": 106.06}, "sites": [["Ba", "4e", 0.0119, 0.1401, 0.255], ["Ba", "4e", 0.4886, 0.1631, 0.1141], ["Ge", "4e", 0.3706, 0.5338, 0.977], ["Bi", "4e", 0.2385, 0.0992, 0.6817], ["Bi", "4e", 0.2427, 0.6056, 0.6527]], "relaxed_in": "r²SCAN+rVV10", "starting_structure": "a guess, made by putting other elements into another crystal's structure, and relaxing or resizing it with learned potentials"}, "values": {"refractive_index_at_long_wavelengths": 3.76, "electronic_permittivity": 14.1, "refractive_index_at_589_nm": 3.49, "refractive_index_at_589_nm_by_polarisation": {"nearly perpendicular to the bc plane": 3.45, "at 4° from c": 3.48, "along b": 3.6}, "birefringence_at_long_wavelengths": 0.548, "birefringence_at_589_nm": 0.145, "abbe_number": null, "onset_of_direct_absorption_at_1_per_μm_eV": 0.89, "onset_above_band_gap_eV": 0.45, "onset_of_direct_absorption_at_10_per_μm_eV": 1.32, "direct_absorption_at_589_nm_per_μm": 40, "efficiency_of_an_ideal_solar_cell_0.5_μm_thick_by_direct_absorption_percent": 8.7}, "ground_state": {"method": "r²SCAN+rVV10", "program": "dft", "energy_above_hull_meV_per_atom": 31, "magnetic_order": "none"}, "notes_on_the_results": {"notes": ["Every transition is moved up by 0.20 eV, which makes the least direct gap 0.65 eV, as in HSE06. The band gap in HSE06 is 0.44 eV, and without phonons nothing is absorbed between the two.", "The transition across r²SCAN+rVV10's least direct gap, at Γ, is forbidden or nearly so: its Kane energy 2|p|²/m is under 0.01 eV. The first transition at that point whose mean Kane energy is 1 eV or more lies 0.92 eV higher.", "Some polarisation reaches 1 per μm at 0.82 eV, and at 1.11 eV all of them do, a spread of 0.29 eV. The first polarisation lies along b and the last at 20° from c, 90° apart.", "Up to 8 eV, the mean ε₂, smoothed by 0.1 eV, has a peak of 15 at 1.8 eV.", "Light of 589 nm lies above the direct gap, so the index there is the real part of a complex one, which we haven't tested and which can change fast with the wavelength. The mean index doesn't rise from 656 nm to 486, where it is 3.80 and 3.27, so it has no Abbe number.", "Sunlight (AM1.5G) offers 66.8 mA/cm² above the band gap of 0.44 eV, of which a film 500 nm thick on a mirror, with no reflection at its front, absorbs 52.1 by direct transitions. With only the radiative loss of a perfect absorber with that gap, a film's efficiency would be 8.7%.", "Spin–orbit coupling, which is left out, narrows the least direct gap by 0.18 eV, and may move the onsets by as much. A solar cell's efficiency could be far from this one.", "Spin–orbit coupling may invert these bands, which would make this spectrum's edge false.", "The onsets share the error of HSE06's gap. In our tests on 27 semiconductors to which it gave under 1 eV, HSE06 missed the measured gap by 0.2 eV on average."]}, "run_times": {"this_property": ["HSE06 single point with band energies, 2 runs (20 atoms, 12 k-points, bands at 5 k-points): 25 to 34 s each on 32 vCPUs (AMD EPYC).", "r²SCAN+rVV10 single point with independent-particle optics (20 atoms, 48 k-points, 24-point k-mesh for the optics, 295 bands, k·p interpolation between the k-points): 1.9 min on 16 vCPUs (AMD EPYC).", "r²SCAN+rVV10 single point with independent-particle optics (20 atoms, 48 k-points, 1 k-point for the optics, 68 empty bands): 44 s on 16 vCPUs (AMD EPYC).", "Together these used 74 vCPU-minutes."]}}